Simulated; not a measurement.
{"formula": "Ba2GeSbAs", "space_group": "P2_1/m", "property": "relaxed structure and formation energy", "method": {"name": "r²SCAN+rVV10", "program": "dft"}, "notes": ["DFT took every step of the relaxation. No distortion of lower symmetry was looked for, except any that an order of spins or orbitals brings, so the crystal may be unstable against one.", "The values with spin–orbit coupling rest on a further run, with no atom moved. All the others leave it out.", "The hull is built from a list of measured and predicted phases of these elements, in the same method. Most of those were relaxed by a learned potential and then loosely by DFT, which in a few left the potential's cell as it was.", "The states at the Fermi level are averaged over about 0.1 eV.", "A label such as Ba1 counts that element's sites, in the structure's order.", "Our list of phases has no other structure of this formula, so none was compared."], "caution": "Some of these results are doubtful; see the notes after them.", "values": {"formation_energy_eV_per_atom": -0.977, "energy_above_hull_meV_per_atom": 70, "cohesive_energy_eV_per_atom": 3.85, "band_gap_eV": 0.0, "states_at_fermi_level_per_eV_per_atom": 0.11, "unenhanced_sommerfeld_coefficient_mJ_per_K2_per_mol_of_atoms": 0.25, "density_g_per_cm3": 5.08, "volume_Å3_per_atom": 35.57, "magnetic_order": "none", "formation_energy_with_spin_orbit_eV_per_atom": -0.979, "band_gap_with_spin_orbit_eV": 0.0, "states_at_fermi_level_with_spin_orbit_per_eV_per_atom": 0.11, "dimensions_of_bonding": 3, "is_polar": false, "nearest_neighbours_Å": {"Ge–As": 2.39, "Ge–Sb": 2.81, "Ba–As": 3.13}, "neighbours": {"Ba1": "2 As at 3.18 Å (94° apart), 4 Sb (2 at 3.60, 1 at 3.68 and 1 at 4.40 Å) and 3 Ge (2 at 3.93 and 1 at 4.01 Å)", "Ba2": "3 As (1 at 3.13 and 2 at 3.40 Å), 3 Ge (1 at 3.24 and 2 at 3.40 Å) and 3 Sb (2 at 3.94 and 1 at 3.99 Å)", "Ge": "1 As at 2.39 Å and 2 Sb at 2.81 Å", "Sb": "2 Ge at 2.81 Å (112° apart) and 7 Ba at 3.60 to 4.40 Å", "As": "1 Ge at 2.39 Å and 5 Ba (1 at 3.13, 2 at 3.18 and 2 at 3.40 Å) [AsGeBa₅ octahedron, angles 69 to 112°]"}, "lowest_mixture_of_other_formulas": [{"formula": "Ba2GeAs2", "space_group": "P2_1/c", "share_of_atoms": 0.5, "formation_energy_eV_per_atom": -1.112, "structure_is_from": "the Materials Project"}, {"formula": "Ba2GeSb2", "space_group": "P2_1/c", "share_of_atoms": 0.5, "formation_energy_eV_per_atom": -0.982, "structure_is_by_analogy": true}], "energy_above_that_mixture_meV_per_atom": 70, "lower_form_from_a_second_start": {"space_group": "P2_1/m", "cell": {"a": 7.663, "b": 4.565, "c": 10.409, "beta": 108.73}, "sites": [["Ba", "2e", 0.2004, 0.25, 0.4002], ["Ba", "2e", 0.2569, 0.25, 0.9821], ["Ge", "2e", 0.5187, 0.25, 0.6882], ["Sb", "2e", 0.6833, 0.25, 0.2759], ["As", "2e", 0.8323, 0.25, 0.8331]]}}, "structure": {"cell": {"a": 7.789, "b": 4.657, "c": 10.155, "beta": 105.03}, "sites": [["Ba", "2e", 0.2368, 0.25, 0.4147], ["Ba", "2e", 0.241, 0.25, 0.9754], ["Ge", "2e", 0.5354, 0.25, 0.8016], ["Sb", "2e", 0.6519, 0.25, 0.3059], ["As", "2e", 0.8433, 0.25, 0.8055]], "relaxed_in": "r²SCAN+rVV10", "before_relaxation": {"source": "a calculated one from the Alexandria database", "space_group": "P2_1/m", "cell": {"a": 7.705, "b": 4.937, "c": 10.064, "beta": 105.12}, "sites": [["Ba", "2e", 0.2296, 0.25, 0.4131], ["Ba", "2e", 0.2479, 0.25, 0.9861], ["Ge", "2e", 0.5208, 0.25, 0.7753], ["Sb", "2e", 0.6482, 0.25, 0.3], ["As", "2e", 0.8441, 0.25, 0.8055]]}}, "notes_on_the_results": {"notes": ["Through its 2 As, Ba1 shares an edge with 1 Ba, and corners with 6 Ba (Ba–As–Ba 94 to 158°). Through its 3 As, Ba2 shares edges with 3 Ba, and corners with 6 Ba (Ba–As–Ba 86 to 158°). That count leaves out Ge and Sb.", "Started from a learned potential's guess instead, DFT relaxes the crystal into another form, with space group P2_1/m and 34.49 Å³ per atom, which is 13 meV per atom lower, and which the energy above the hull doesn't count.", "Neighbours in that form: Ba1 has 3 Ge (1 at 3.20 and 2 at 3.46 Å), 2 As at 3.28 Å and 3 Sb (1 at 3.75 and 2 at 3.93 Å) [1 more Sb at 4.29 Å]. Ba2 has 3 As (1 at 3.12 and 2 at 3.20 Å) and 3 Sb (2 at 3.66 and 1 at 3.69 Å). Ge has 1 As at 2.39 Å, 2 Sb at 2.85 Å and 3 Ba (1 at 3.20 and 2 at 3.46 Å). Sb has 2 Ge at 2.85 Å (106° apart) and 6 Ba at 3.66 to 3.93 Å [1 more Ba at 4.29 Å]. As has 1 Ge at 2.39 Å and 5 Ba (1 at 3.12, 2 at 3.20 and 2 at 3.28 Å) [AsGeBa₅ octahedron, angles 73 to 101°].", "The other values and the later notes are of the crystal, and not of that form.", "The formation energy is relative to bcc Ba, diamond Ge, rhombohedral Sb and grey As.", "No moments survive from a start with parallel spins.", "It has no gap, as the valence and conduction bands overlap, by at least 0.33 eV.", "With spin–orbit coupling it has no gap, as the valence and conduction bands overlap by at least 0.33 eV. Without it there is none, as they overlap by at least 0.33 eV. The two overlaps come from different k-points, so a change in them needn't all be the coupling's."], "on_the_method": {"known_error": "On compounds with a large volume per atom in our tests, it missed measured formation enthalpies by 0.06 eV per atom and volumes by 1.7% on average. Its competing phases and elements may have used any of our builds. Put on one zero, their energies agreed within 0.13 meV per atom in nine of ten, but about one magnetic run in fifty ended in another state."}}, "run_times": {"relaxation_and_ground_state": ["The learned potential PET-MAD, first guess at the structure, which DFT may not use (10 atoms): 11 s on 4 vCPUs (AMD EPYC).", "r²SCAN+rVV10 single point, 5 runs (10 atoms): from 8 s (36 k-points, light settings) to 23 s (36 k-points, spin-polarised) on 4 vCPUs (AMD EPYC), summing to 84 s.", "r²SCAN+rVV10 single point, 3 runs (10 atoms): from 9 s (120 k-points) to 12 s (270 k-points) on 16 vCPUs (AMD EPYC), summing to 30 s.", "r²SCAN+rVV10 relaxation, 6 runs (10 atoms): from 7 s (48 k-points, 2 steps) to 35 s (270 k-points, 5 steps) on 16 vCPUs (AMD EPYC), summing to 2.2 min.", "r²SCAN+rVV10 single point with band energies, 3 runs (10 atoms, 120 k-points): from 6 s (bands at 15 k-points) to 19 s (bands at 192 k-points) on 16 vCPUs (AMD EPYC), summing to 36 s.", "r²SCAN+rVV10 single point with density of states (10 atoms, 70 k-points, 560-point k-mesh for the density of states): 9 s on 16 vCPUs (AMD EPYC).", "r²SCAN+rVV10+SOC single point with density of states (10 atoms, 70 k-points, 560-point k-mesh for the density of states): 66 s on 16 vCPUs (AMD EPYC).", "r²SCAN+rVV10+SOC single point with band energies (10 atoms, 70 k-points, bands at 15 k-points): 18 s on 16 vCPUs (AMD EPYC).", "Together these used 84 vCPU-minutes."]}}